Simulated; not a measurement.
{"formula": "As2Te3", "space_group": "R-3m", "property": "core-level shift in X-ray photoemission", "of": {"line": "As 3d", "reference": "arsenic, in space group 166"}, "method": {"name": "r²SCAN without spin–orbit coupling, with a core electron taken out of one atom in a supercell of 80 atoms, and the valence electrons relaxed (ΔSCF). Our own script subtracts the reference crystal's result", "program": "VASP 6.6.1, with our DFT code and pydefect 0.10.1 for a charged supercell's images", "known_error": "In our tests on 31 lines of mostly covalent crystals with a gap and no oxygen or halogen, it missed the measured shifts by 0.3 eV on average, usually too high, and by about 0.9 in diamond, AlN and ZnS, while in ionic oxides most shifts were about 1 eV too high."}, "notes": ["The hole leaves the supercell charged. The screening part includes a correction of +0.03 eV for its periodic images, with the electrons' permittivity of 30.8 to 58.6 that our DFT code gives in r²SCAN.", "Counted from the valence band's top, as the known error's measurements of such crystals are too, a shift tells as much of that top as of the atom's charge. Counted from the Fermi level, as most spectra are, the line would lie higher by up to that top's real distance from the conduction band. The top is r²SCAN's, whose error differs between kinds of state, so a small shift between two crystals with unlike tops may be the functional's.", "If the valence band's top is mainly of the p states of Te, spin–orbit coupling would raise it, and the shift with it, by tenths of an eV.", "A positive shift is a higher binding energy than the reference's. The initial-state part is from the level's depth in the ground state, and the screening part is positive where the hole is screened less well than in the reference. Satellites, vibrations and surfaces are left out.", "The level's depth is from the crystal's own cell, and the screening part from two runs of the supercell with the same settings, with the hole and without. There the hole's atom is a species of its own, and the others may have softer PAW files.", "The reference was calculated at its measured structure.", "The remaining notes are on the crystal's structure and ground state.", "A real form can lie above another if it is made at high pressure or temperature. DFT can also misrank two forms, as r²SCAN puts rutile above anatase, and hcp Co above bcc."], "caution": "Some of these results are doubtful; see the notes after them.", "structure": {"cell": {"a": 4.048, "c": 29.965}, "sites": [["As", "6c", 0, 0, 0.3949], ["Te", "3a", 0, 0, 0], ["Te", "6c", 0, 0, 0.2188]], "relaxed_in": "r²SCAN+rVV10", "starting_structure": "a calculated one from the Materials Project"}, "values": {"binding_energy_from_the_valence_band_top_eV": 41.63, "binding_energy_shift_eV": -0.07, "initial_state_part_eV": 0.06, "screening_part_eV": -0.13, "counted_from": "the valence band's top", "reference_counted_from": "the Fermi level"}, "ground_state": {"method": "r²SCAN+rVV10", "program": "our DFT code", "energy_above_hull_meV_per_atom": 17, "magnetic_order": "none"}, "notes_on_the_results": {"notes": ["In the supercell of the reference, arsenic, the hole raises the Fermi level by 0.2 eV, so these energies may all be too low by up to that much.", "The remaining notes are on the crystal's structure and ground state.", "The crystal lies 17 meV per atom above another structure of this formula, a measured one (COD 9017478) in space group C2/m, whose strongest bonds, judged by their lengths, form chains.", "In r²SCAN+rVV10, a gap as narrow as this crystal's is often half the real one, or less."]}, "run_times": {"this_property": ["Our DFT code, r²SCAN DFPT permittivity and Born charges with their ground state (5 atoms, 338 k-points, 800-point k-mesh for the density and further k-points of its own for the field's response): 1.8 min on 16 vCPUs (AMD EPYC).", "pydefect, image-charge correction: 2 s on 4 vCPUs (Intel Xeon).", "Its runs, timed or not, include those on its reference."]}}